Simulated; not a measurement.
{"step": "Ni(iPr-dad)2* → Ni(CH3CH(CH3)NCHCHNC(CH3)CH3)(iPr-dad)* + H*", "covered_by": "I*, 6 in the cell, or 3.9 a nm²", "abbreviations": {"iPr-dad": "1,4-diisopropyl-1,4-diazabutadiene, C8H16N2"}, "face": "NiSi(111)", "about": "Part of a network of reactions for the thermal atomic layer deposition of NiSi on itself. The slab was cut from the crystal at rev-vdW-DF2's lattice (a = 5.156, b = 3.364, c = 5.600 Å), and is 8.2 Å thick, with its lowest 57% of atoms held and Ni and Si outermost. In rev-vdW-DF2 it had the lowest surface energy, by only 1 to 3%, of 39 endings of 9 low-index faces that aren't polar, each in its smallest cell, at chemical potentials midway between those of the film's equilibria with its two neighbouring solids. In rev-vdW-DF2's tests of this slab with Cl, CO and an adatom, a finer k-mesh than the energies' moved an energy of adsorption by up to 0.01 eV (0.8%), a wider cell (where the site was the same) by 0.009 eV (0.7%), and more held layers by 0.03 eV (2.3%), where the percentages are of those energies' mean size.", "method": "Plane-wave PAW DFT in our DFT code. rev-vdW-DF2 made the structures and vibrations, from starts that learned potentials proposed, and r²SCAN+rVV10, optB88-vdW and RPBE are single points on those structures. optB88-vdW is close kin to rev-vdW-DF2, so their agreement shows little. RPBE has no dispersion, so it binds large fragments too weakly, to the slab and to each other. A star marks what is adsorbed. Energies are electronic, with no zero-point energy unless they say so. PET-MAD ran with D3 dispersion. The slab is Ni56Si64, with its lowest 68 atoms held, in a cell of 1.54 nm² by 30 Å, with a dipole correction. Its k-mesh is 2×2 shifted for structures and 3×3 shifted for energies, which are extrapolated from a Gaussian smearing of 0.2 eV. Each energy had a search for lower electronic states. rev-vdW-DF2's also tested for a magnet, and the other methods have spin only where it found one. In a bond or a structure the slab's atoms are marked (s) and the layer's (l), and z is from the slab's highest atom under the layer alone. Atoms count as bonded within 1.22 times the sum of their covalent radii plus 0.1 Å, and hollows of different stacking aren't told apart. Wavenumbers are with the slab held still, so by the reduced mass the stretch of a bond to one of its atoms is too low, by up to about half where that atom is much the lighter. The layer is held still too, so the stretch of a heavy atom's bond to one of its light atoms can be several times too low. The layer's copies are spectators, and whatever the equation names is added to them. Every structure has that same count, which stay whole on the slab but are arranged anew, and its energy is taken against the layer alone, as its own search arranged it, which needn't be the lowest way. What is added can squeeze the spectators into the rest of a small cell, which can cost more than on a wide face at this coverage. Only a metal atom that is added, bare or in a complex, may bond to spectators, and not if one of its ligands is their like. Any other bond to one counts as another species, and so as another step. Whether such a layer would form, or last at a process's temperature, isn't tested here. Each reactant and product is at its lowest found, in a cell of its own with the whole layer. But Ni(iPr-dad)2* was sought by landing the free molecule, so a lower form may lie behind a barrier. A path may pass through such a form, and the values still count from the given one.", "the_layer_alone_in_rev-vdW-DF2": {"copies_by_their_bonds": {"I to 1 Si": 4, "I to 1 Ni and 1 Si": 2}}, "search": "The learned potential PET-MAD began 18 scans and 40 guesses with the bonds half made, tried tops in 64 further arrangements of the spectators, and refined the lowest. DFT tried 3 of its lowest paths, and a lower one may exist. Moves between sites, of the spectators too, are taken to be faster than the step.", "known_errors": ["Against 15 barriers of small molecules on Ru, Rh, Ir and NiAl, derived from measurements (three are those of functionals that match molecular beams, one of them RPBE), the mean absolute error was 0.41 eV (46% of the mean size) in rev-vdW-DF2, 0.50 (55%) in r²SCAN+rVV10, 0.35 (39%) in optB88-vdW and 0.16 (18%) in RPBE. On average rev-vdW-DF2 put the 7 from the gas 0.56 eV (77%) too low, the 5 splittings on the surface 0.29 eV (31%) too low and the 3 recombinations 0.28 eV (22%) too high. In rev-vdW-DF2, 29 differences between them of over 0.2 eV (0.87 on average) were 58% off, and 86% had the right sign. So rev-vdW-DF2 missed our pass mark (0.2 eV and 25%, with differences under 50% off and 85% right in sign). RPBE met it. Trends between faces are barely tested. No measured case had a halogen, a precursor or a large ligand, or was on Mo or a silicide.", "In all 26 whole reactions that were checked against tabulated enthalpies (of metal halides, carbonyls and RuO₄), all four methods put the way from the gaseous precursor to the film too far uphill, by a mean 1.6 to 1.9 eV a molecule (47% to 57% of the mean size). Their spread doesn't show this error, and how it's shared among the steps is unknown.", "That check is of clean faces. Among spectators only two values were checked, water's binding among O on Ru and CO's barrier to burning among O on Rh (with 0.44 of a layer, against the measured 0.5), and the mean absolute error was 0.18 eV (20% of the mean size) in rev-vdW-DF2, 0.33 (37%) in r²SCAN+rVV10, 0.18 (21%) in optB88-vdW and 0.27 (30%) in RPBE. These are too few for a pass.", "A lower arrangement may exist. A fragment that is no step's reactant has seldom had such a start.", "Of 161 random states and tops on covered faces, a search twice as long from another seed found one lower by over 0.1 eV for 29 (18%), by 1.12 eV at most, and only a higher one for 25. It found one for 1 of the 2 that had none.", "In 14 random cases with no spin in the narrower cells, VASP's r²SCAN+rVV10 gave the saddles' heights over their two ends within 0.008 eV of this program's on average (1.0% of their mean size), and 0.04 eV at worst."], "outcome": "The top is a saddle that was converged on DFT's forces, with a negative curvature along its mode. DFT relaxations from its two sides gave the structures before and after it. Those could stop at 0.05 eV/Å, so either may be a shelf and no true minimum.", "top_above_the_reactants_eV": {"covered": {"rev-vdW-DF2": 0.57, "optB88-vdW": 0.64}}, "top_above_the_free_molecule_eV": {"covered": {"rev-vdW-DF2": -0.62, "r²SCAN+rVV10": -0.9, "optB88-vdW": -0.92, "RPBE": 2.35, "range": "3.27 eV, 273% of their mean size (0.30 eV without RPBE)", "signs": "differ, but only by RPBE's"}, "clean": {"rev-vdW-DF2": -1.4, "r²SCAN+rVV10": -1.73, "optB88-vdW": -1.52, "RPBE": 1.25}}, "rise_of_the_top_from_the_clean_face_eV": {"rev-vdW-DF2": 0.78, "r²SCAN+rVV10": 0.84, "optB88-vdW": 0.6, "RPBE": 1.1, "range": "0.50 eV, 60% of their mean size (0.24 eV without RPBE)", "signs": "agree"}, "rates": {"about": "By transition-state theory, at kT/h over the highest in free energy of the top and the two sides, with no tunnelling, diffusion or count of equivalent paths. Where two fragments meet, a constant is per site, and is to be multiplied by both coverages. The adsorbate's atoms vibrate harmonically on a rigid slab, with imaginary modes and those under 50 cm⁻¹ raised to that, which understates the entropy of what is loosely bound. They leave out the layer's own vibrations and the entropy of its arrangements. The products apart have no energy here, so no rise to them is counted.", "°C": [200, 300, 400], "forward": {"rev-vdW-DF2_zero_point_change_to_the_top_eV": -0.16, "rev-vdW-DF2_prefactor_over_the_top_at_300_°C_per_s": "1.1e+11", "log10_rate_constant_per_s": {"rev-vdW-DF2": [6.6, 7.4, 8.0], "r²SCAN+rVV10": [8.4, 8.9, 9.2], "optB88-vdW": [5.9, 6.8, 7.5], "RPBE": [-6.1, -3.1, -1.0], "range": [14.5, 12.0, 10.2], "range_without_RPBE": [2.5, 2.1, 1.7]}}, "from_the_gas": {"about": "Of an ideal gas that is trapped at every collision, and then either leaves or takes this step, on 15 sites a nm². It assumes a free way to where the path begins, which may be a ready hole in the layer, so the real chance may be orders of magnitude lower.", "collisions_per_site_and_s_at_10_Pa": [4400.0, 4000.0, 3700.0], "log10_chance_per_collision_if_the_way_in_is_free": {"rev-vdW-DF2": [-0.9, -2.0, -2.8], "r²SCAN+rVV10": [0.0, -0.1, -0.8], "optB88-vdW": [0.0, -0.1, -0.7], "RPBE": [-32.5, -28.1, -25.0], "range": [32.5, 28.0, 24.3], "range_without_RPBE": [0.9, 1.9, 2.1]}}}, "in_rev-vdW-DF2": {"apart": {"Ni(iPr-dad)2*": "it lies clear of the slab"}, "along_the_path": {"before": {"eV_against_the_top_on_the_structures_mesh": -0.53, "parting_C44–H45_Å": 1.13, "bonded": "C to 1 Si; N to 1 Si; Ni to a spectator's I"}, "top": {"eV_against_the_top_on_the_structures_mesh": 0.0, "parting_C44–H45_Å": 1.72, "bonded": "C to 1 Si; N to 1 Si; H to 1 Si; Ni to a spectator's I"}, "after": {"eV_against_the_top_on_the_structures_mesh": -0.23, "parting_C44–H45_Å": 2.8, "bonded": "C to 1 Si; N to 1 Si; H to 1 Si; Ni to a spectator's I"}}, "at_the_top": {"bonds_to_the_slab_Å": {"C41–Si(s)": [2.08], "N43–Si(s)": [1.86], "H45–Si(s)": [1.59]}, "own_bonds_Å": {"C2–C6": 1.54, "C6–C8": 1.54, "Ni1–N12": 1.96, "C6–N12": 1.48, "N12–C13": 1.33, "C13–C15": 1.4, "Ni1–N17": 1.92, "C15–N17": 1.33, "N17–C18": 1.48, "C18–C20": 1.53, "C18–C24": 1.53, "C28–C32": 1.53, "C32–C34": 1.53, "Ni1–N38": 1.89, "C32–N38": 1.5, "N38–C39": 1.29, "C39–C41": 1.47, "C41–N43": 1.46, "N43–C44": 1.36, "C44–C46": 1.49, "C44–C50": 1.5}, "bader_charge_e": -0.88, "bader_charges_e": {"Ni1": 0.73, "C2": 0.03, "C6": 0.34, "C8": 0.02, "N12": -1.06, "C13": 0.49, "C15": 0.49, "N17": -1.06, "C18": 0.33, "C20": 0.02, "C24": 0.02, "C28": 0.02, "C32": 0.31, "C34": 0.01, "N38": -1.1, "C39": 0.61, "C41": -0.14, "N43": -1.37, "C44": 0.47, "C46": 0.0, "C50": 0.01}, "work_function_eV": {"the_layer_alone": 4.93, "with_it": 3.53}, "moment_of_the_cell_μB": 0.58, "wavenumbers_cm-1": "542i 43 46 49 54 76 78 86 97 105 112 118 126 135 148 163 171 179 186 202 207 216 220 229 236 241 252 255 260 267 272 284 308 310 318 340 364 387 391 398 411 414 436 442 477 487 518 553 567 572 602 644 697 708 754 813 815 822 839 844 853 873 888 901 906 906 915 919 924 928 929 936 985 1004 1011 1025 1035 1059 1082 1083 1089 1106 1114 1129 1146 1147 1149 1153 1225 1250 1256 1282 1292 1299 1301 1309 1317 1337 1340 1343 1345 1347 1350 1363 1364 1369 1385 1389 1398 1409 1422 1422 1423 1427 1430 1432 1435 1438 1443 1446 1449 1451 1454 1456 1474 1495 1563 1597 2880 2881 2934 2934 2937 2939 2944 2947 2951 2962 2963 2974 2974 2983 2995 3000 3005 3006 3010 3010 3012 3015 3015 3017 3027 3034 3036 3037 3041 3068 3091", "to_the_nearest_spectators_Å": ["Ni1–I(l) 2.54", "H47–I(l) 3.01", "H53–I(l) 3.01"]}}, "notes": ["Ni(iPr-dad)2* is bound differently on the clean face (Ni to 1 Si; N to 1 Si (×2); C to 1 Si), so the two faces' values are of unlike states.", "The two faces' tops are bound in unlike ways, so their difference includes a change of path.", "In RPBE the reactant lies above the free molecule at this structure, so barriers and rates from that state mean little there."], "doubts": ["The barrier to getting through the layer from the gas has no estimate here, and may be what limits this step."], "run_times": ["a search for a fragment's layers with the learned potential PET-MAD (136 atoms): 3,030 s on 16 vCPUs (AMD EPYC).", "anneals by molecular dynamics, and relaxations with a learned potential, and not DFT (126 atoms): 107 s on one shared H100.", "relaxations with a learned potential, and not DFT (126 atoms): 1 s on one shared H100.", "rev-vdW-DF2 relaxation of a slab in our DFT code, 4 runs (126 atoms): 106 to 313 s each on 16 vCPUs (AMD EPYC, Intel Xeon).", "rev-vdW-DF2 single point on a slab in our DFT code, with a search for lower electronic states, 3 runs (126 atoms): 74 to 2,286 s each on 16 vCPUs (AMD EPYC, Intel Xeon).", "a search for a fragment's poses with the learned potential PET-MAD (173 atoms): 2,710 s on 16 vCPUs (Intel Xeon).", "a search for a step's saddles with the learned potential PET-MAD, 2 runs (173 to 179 atoms): 2,404 to 2,433 s each on 16 vCPUs (AMD EPYC).", "a search for a fragment's poses among spectators with the learned potential PET-MAD (179 atoms): 1,363 s on 16 vCPUs (Intel Xeon).", "rev-vdW-DF2 search for a saddle and its ends in our DFT code, with the learned potential PET-MAD choosing the steps (179 atoms): 7,515 s on 16 vCPUs (Intel Xeon).", "r²SCAN+rVV10 single point on a slab in our DFT code, with a search for lower electronic states (126 atoms): 509 s on 16 vCPUs (Intel Xeon).", "optB88-vdW single point on a slab in our DFT code, with a search for lower electronic states (126 atoms): 275 s on 16 vCPUs (Intel Xeon).", "RPBE single point on a slab in our DFT code, with a search for lower electronic states (126 atoms): 74 s on 16 vCPUs (AMD EPYC).", "rev-vdW-DF2 single point on a slab in our DFT code, with a search for lower electronic states (179 atoms): 1,146 s on 32 vCPUs (AMD EPYC).", "r²SCAN+rVV10 single point on a slab in our DFT code, with a search for lower electronic states (179 atoms): 711 s on 32 vCPUs (Intel Xeon).", "optB88-vdW single point on a slab in our DFT code, with a search for lower electronic states (179 atoms): 574 s on 32 vCPUs (AMD EPYC).", "RPBE single point on a slab in our DFT code, with a search for lower electronic states (179 atoms): 447 s on 32 vCPUs (AMD EPYC).", "rev-vdW-DF2 force constants of an adsorbate by finite differences in our DFT code, 9 runs (179 atoms): 2,282 to 7,779 s each on 16 vCPUs (AMD EPYC, Intel Xeon)."]}